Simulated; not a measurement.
{"formula": "Ti4IrGa", "space_group": "C2/m", "property": "electric field gradients and quadrupole couplings", "method": {"name": "r²SCAN", "program": "dft", "known_error": "These runs use's own PAW data, which differ from the ground state's."}, "notes": ["The gradients are for atoms at rest. Vzz is the tensor's principal value of largest size. A coupling is the size of eQVzz/h, for the isotope's tabulated quadrupole moment Q (Stone, IAEA, INDC(NDS)-0833, 2021). A site's number counts its element's sites in the structure's order.", "Spin–orbit coupling is left out, which can move the gradients at and beside Ir. In our tests it moved some heavy elements' by next to nothing, and Bi's in Bi₂Se₃ by over half."], "caution": "Some of these results are doubtful; see the notes after them.", "values": {"sites": {"Ti1": {"Vzz_1e21_V_per_m2": 2.8, "asymmetry": 0.65, "isotope": "49Ti", "quadrupole_coupling_size_MHz": 16.7, "highest_NQR_line_MHz": 3.42}, "Ti2": {"Vzz_1e21_V_per_m2": 2.76, "asymmetry": 0.39, "isotope": "49Ti", "quadrupole_coupling_size_MHz": 16.5, "highest_NQR_line_MHz": 3.47}, "Ir": {"Vzz_1e21_V_per_m2": -14.2, "asymmetry": 0.51, "Vzz_axis": "at 57° to its shortest bond (to Ti)", "isotope": "191Ir", "quadrupole_coupling_size_MHz": 280, "highest_NQR_line_MHz": 146}, "Ga": {"Vzz_1e21_V_per_m2": -4.42, "asymmetry": 0.69, "isotope": "69Ga", "quadrupole_coupling_size_MHz": 18.3, "highest_NQR_line_MHz": 9.84}}}, "structure": {"cell": {"a": 10.286, "b": 3.094, "c": 6.23, "beta": 107.56}, "sites": [["Ti", "4i", 0.3362, 0, 0.6735], ["Ti", "4i", 0.3388, 0, 0.1632], ["Ir", "2a", 0, 0, 0], ["Ga", "2c", 0, 0, 0.5]], "relaxed_in": "r²SCAN", "starting_structure": "a calculated one from the Alexandria database"}, "ground_state": {"method": "r²SCAN", "program": "dft", "energy_above_hull_meV_per_atom": 64, "magnetic_order": "none"}, "notes_on_the_results": {"notes": ["By Löwdin's projections in the DFT code, Ir's d orbitals hold 7.97 electrons, and dxy + dx²−y² − (dxz + dyz)/2 − dz² is +0.04, with z along the axis of Vzz. These counts move charge from anions to cations, so they compare only between sites with like neighbours, and to about 0.03 electron. A positive imbalance makes Vzz more positive, but uneven p orbitals, which aren't counted, often outweigh it.", "The gradient at Ir is less sure than the known error says.", "At Ti1, Ti2 and Ga, a coarser mesh of k-points may change the gradient by up to a quarter, or by 0.04 × 10²¹ V/m² where it is small."]}, "run_times": {"this_property": ["r²SCAN single point with electric field gradients (6 atoms, 4,320 k-points): 1.7 min on 4 vCPUs (Intel Xeon).", "r²SCAN single point with electric field gradients on a coarser k-mesh as a check (6 atoms, 2,304 k-points): 83 s on 4 vCPUs (Intel Xeon).", "r²SCAN single point (6 atoms, 972 k-points): 42 s on 4 vCPUs (AMD EPYC).", "Together these used 15 vCPU-minutes."]}}